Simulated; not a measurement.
{"formula": "Sr2MgGa3", "space_group": "Fmmm", "property": "relaxed structure and formation energy", "method": {"name": "r²SCAN", "program": "dft", "known_error": "On alloys and other crystals with few anions or none in our tests, it missed measured formation enthalpies by 0.05 eV per atom and volumes by 1.5% on average. Its competing phases and elements may have used any of our builds. Put on one zero, their energies agreed within 0.13 meV per atom in nine of ten, but about one magnetic run in fifty ended in another state."}, "notes": ["The hull is built from a list of measured and predicted phases of these elements, in the same method. Most of those were relaxed by a learned potential and then loosely by DFT, which in a few left the potential's cell as it was.", "The states at the Fermi level are averaged over about 0.1 eV.", "A label such as Sr1 counts that element's sites, in the structure's order.", "The formation energy is relative to fcc Sr (ferromagnetic in r²SCAN, unlike the real metal; the moments lower that metal by about 8 meV per Sr atom), hcp Mg and α-Ga.", "Our list of phases has no other structure of this formula, so none was compared."], "structure": {"cell": {"a": 8.409, "b": 9.346, "c": 16.118}, "sites": [["Sr", "8f", 0.25, 0.25, 0.25], ["Sr", "8g", 0.2469, 0, 0], ["Mg", "8i", 0, 0, 0.1678], ["Ga", "8i", 0, 0, 0.3384], ["Ga", "16m", 0, 0.2398, 0.4187]], "relaxed_in": "r²SCAN", "before_relaxation": {"source": "a calculated one from the Alexandria database", "space_group": "Fmmm", "cell": {"a": 8.244, "b": 9.486, "c": 16.344}, "sites": [["Sr", "8f", 0.25, 0.25, 0.25], ["Sr", "8g", 0.2469, 0, 0], ["Mg", "8i", 0, 0, 0.1677], ["Ga", "8i", 0, 0, 0.3378], ["Ga", "16m", 0, 0.2411, 0.4185]]}}, "values": {"formation_energy_eV_per_atom": -0.418, "energy_above_hull_meV_per_atom": 74, "cohesive_energy_eV_per_atom": 2.72, "band_gap_eV": 0.0, "states_at_fermi_level_per_eV_per_atom": 0.39, "unenhanced_sommerfeld_coefficient_mJ_per_K2_per_mol_of_atoms": 0.92, "density_g_per_cm3": 4.29, "volume_Å3_per_atom": 26.39, "magnetic_order": "none", "dimensions_of_bonding": 3, "is_polar": false, "nearest_neighbours_Å": {"Ga–Ga": 2.59, "Mg–Ga": 2.75, "Sr–Ga": 3.36, "Sr–Mg": 3.41}, "neighbours": {"Sr1": "4 Mg at 3.41 Å and 8 Ga (4 at 3.44 and 4 at 3.45 Å)", "Sr2": "10 Ga (6 at 3.36 and 4 at 3.46 Å) and 2 Mg at 3.41 Å", "Mg": "3 Ga (1 at 2.75 and 2 at 2.80 Å) and 6 Sr at 3.41 Å", "Ga1": "2 Ga at 2.59 Å, 1 Mg at 2.75 Å and 6 Sr (2 at 3.36 and 4 at 3.45 Å)", "Ga2": "2 Ga at 2.59 and 2.62 Å, 1 Mg at 2.80 Å and 6 Sr (2 at 3.36, 2 at 3.44 and 2 at 3.46 Å)"}, "lowest_mixture_of_other_formulas": [{"formula": "SrGa2", "space_group": "P6/mmm", "share_of_atoms": 0.5, "formation_energy_eV_per_atom": -0.602, "structure_is_from": "the Materials Project"}, {"formula": "SrMgGa", "space_group": "P4/nmm", "share_of_atoms": 0.5, "formation_energy_eV_per_atom": -0.382, "structure_is_from": "Alexandria"}], "energy_above_that_mixture_meV_per_atom": 74}, "notes_on_the_results": {"notes": ["DFT reaches this structure both by itself and after a learned potential has taken the relaxation's first steps. No distortion of lower symmetry was looked for, except any that an order of spins or orbitals brings, so the crystal may be unstable against one.", "No moments survive from a start with parallel spins."]}, "run_times": {"relaxation_and_ground_state": ["The learned potential PET-MAD, first guess at the structure, which DFT may not use (12 atoms): 12 s on 4 vCPUs (AMD EPYC).", "r²SCAN single point, 3 runs (12 atoms): from 18 s (128 k-points, light settings) to 30 s (32 k-points, spin-polarised) on 4 vCPUs (Intel Xeon), summing to 71 s.", "r²SCAN single point, 2 runs (12 atoms): 6 s (128 k-points, spin-polarised, light settings) and 7 s (288 k-points) on 16 vCPUs (AMD EPYC).", "r²SCAN relaxation, 2 runs (12 atoms): 5 s (63 k-points, 4 steps) and 11 s (128 k-points, 6 steps) on 16 vCPUs (AMD EPYC).", "r²SCAN single point with band energies (12 atoms, 147 k-points, bands at 137 k-points): 12 s on 16 vCPUs (AMD EPYC).", "Together these used 16 vCPU-minutes."]}}